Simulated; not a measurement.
{"step": "Sc(cyclo[CCHCHCHCH])Cp2* → ScCp2* + cyclo[CCHCHCHCH]*", "abbreviations": {"Cp": "cyclopentadienyl, C5H5"}, "face": "ScSi(010)", "about": "Part of a network of reactions for the thermal atomic layer deposition of ScSi on itself. The slab was cut from the crystal at rev-vdW-DF2's lattice (a = 3.975, b = 9.870, c = 3.658 Å), and is 7.6 Å thick, with its lowest 50% of atoms held and Sc and Si outermost. In rev-vdW-DF2 it had the lowest surface energy of 26 endings of 9 low-index faces that aren't polar, each in its smallest cell, at chemical potentials midway between those of the film's equilibria with its two neighbouring solids. In rev-vdW-DF2's tests of this slab with Cl, CO and an adatom, a finer k-mesh than the energies' moved an energy of adsorption by up to 0.01 eV (0.6%), a wider cell (where the site was the same) by 0.007 eV (0.3%), and more held layers by 0.02 eV (1.1%), where the percentages are of those energies' mean size. Its low work function can bring the program's warning of density in the vacuum, but 7.5 Å more vacuum moved the energies of HN(CH₃)₂, CH₃ and Br by at most 0.001 eV (0.1% of their binding).", "method": "Plane-wave PAW DFT in our DFT code. rev-vdW-DF2 made the structures and vibrations, from starts that learned potentials proposed, and r²SCAN+rVV10, optB88-vdW and RPBE are single points on those structures. optB88-vdW is close kin to rev-vdW-DF2, so their agreement shows little, and RPBE has no dispersion, so it binds large fragments too weakly. A star marks what is adsorbed. Each fragment is alone in its cell on a clean face, where a film that grows is crowded and rough. Energies are electronic, with no zero-point energy unless they say so. The slab is Sc44Si44, with its lowest 44 atoms held, in a cell of 1.60 nm² by 25 Å, with a dipole correction. Its k-mesh is 2×2 shifted for structures and 2×2 shifted for energies, which are extrapolated from a Gaussian smearing of 0.2 eV. Each energy had a search for lower electronic states. rev-vdW-DF2's also tested for a magnet, and the other methods have spin only where it found one. Wavenumbers are with the slab held still, so by the reduced mass the stretch of a bond to one of its atoms is too low, by up to about half where that atom is much the lighter. Reactants and products are each at their lowest found, and apart, from runs that aren't among those timed here. Atoms count as bonded within 1.22 times the sum of their covalent radii plus 0.1 Å, and hollows of different stacking aren't told apart.", "search": "The learned potential PET-MAD began 32 scans, and refined the lowest, which it also tried at 24 other places. Another learned potential climbed from 32 copies of the lowest tops. DFT tried 3 of the lowest paths, and a lower one may exist. Moves between sites and conformers are taken to be faster than the step. One calculator jumped between all these structures, which is the likely cause of any warning on its trajectory's energy.", "known_errors": ["Against 15 barriers of small molecules on Ru, Rh, Ir and NiAl, derived from measurements (three are those of functionals that match molecular beams, one of them RPBE), the mean absolute error was 0.41 eV (46% of the mean size) in rev-vdW-DF2, 0.50 (55%) in r²SCAN+rVV10, 0.35 (39%) in optB88-vdW and 0.16 (18%) in RPBE. On average rev-vdW-DF2 put the 7 from the gas 0.56 eV (77%) too low, the 5 splittings on the surface 0.29 eV (31%) too low and the 3 recombinations 0.28 eV (22%) too high. In rev-vdW-DF2, 29 differences between them of over 0.2 eV (0.87 on average) were 58% off, and 86% had the right sign. So rev-vdW-DF2 missed our pass mark (0.2 eV and 25%, with differences under 50% off and 85% right in sign). RPBE met it. Trends between faces are barely tested. No measured case had a halogen, a precursor or a large ligand, or was on Mo or a silicide.", "In all 26 whole reactions that were checked against tabulated enthalpies (of metal halides, carbonyls and RuO₄), all four methods put the way from the gaseous precursor to the film too far uphill, by a mean 1.6 to 1.9 eV a molecule (47% to 57% of the mean size). Their spread doesn't show this error, and how it's shared among the steps is unknown.", "A random 162 steps were searched again on PET-MAD alone, about three times as hard and from another seed. In rev-vdW-DF2 its top was over 0.1 eV lower (about 14% of a typical barrier) in 24, and that much higher in 11. Only 10 of the lower ones were converged saddles that lead to the products, and those were at most 0.5 eV lower.", "As a test of the program alone, VASP made r²SCAN+rVV10 single points on the same structures for 1099 steps of smaller fragments without spin. Its barriers differed from our DFT code's by a mean 0.004 eV (0.6% of their mean size), and by at most 0.03."], "outcome": "The top is a saddle that was converged on DFT's forces, with a negative curvature along its mode. DFT relaxations from its two sides gave the structures before and after it. Those could stop at 0.05 eV/Å, so either may be a shelf and no true minimum.", "top_above_the_reactants_eV": {"rev-vdW-DF2": 0.94, "r²SCAN+rVV10": 0.95, "optB88-vdW": 0.91, "RPBE": 0.67, "range": "0.28 eV, 32% of their mean size (0.04 eV without RPBE)"}, "reaction_energy_eV": {"rev-vdW-DF2": 0.13, "r²SCAN+rVV10": 0.13, "optB88-vdW": 0.16, "RPBE": -0.25, "range": "0.41 eV, 245% of their mean size (0.03 eV without RPBE)", "signs": "differ, but only by RPBE's"}, "rates": {"about": "By transition-state theory, at kT/h over the highest in free energy of the top and the two sides, with no tunnelling, diffusion or count of equivalent paths. Where two fragments meet, a constant is per site, and is to be multiplied by both coverages. The adsorbate's atoms vibrate harmonically on a rigid slab, with imaginary modes and those under 50 cm⁻¹ raised to that, which understates the entropy of what is loosely bound.", "°C": [200, 300, 400], "forward": {"rev-vdW-DF2_zero_point_change_to_the_top_eV": 0.0, "rev-vdW-DF2_prefactor_over_the_top_at_300_°C_per_s": "9.4e+12", "log10_rate_constant_per_s": {"rev-vdW-DF2": [2.9, 4.6, 5.9], "r²SCAN+rVV10": [2.8, 4.6, 5.9], "optB88-vdW": [3.2, 4.9, 6.2], "RPBE": [5.8, 7.1, 8.0], "range": [3.0, 2.5, 2.1], "range_without_RPBE": [0.4, 0.3, 0.3]}}, "backward": {"rev-vdW-DF2_zero_point_change_to_the_top_eV": 0.03, "rev-vdW-DF2_prefactor_over_the_top_at_300_°C_per_s": "1.1e+13", "log10_rate_constant_per_s": {"rev-vdW-DF2": [4.1, 5.7, 6.8], "r²SCAN+rVV10": [4.0, 5.6, 6.7], "optB88-vdW": [4.7, 6.2, 7.3], "RPBE": [2.9, 4.7, 6.0], "range": [1.8, 1.5, 1.3], "range_without_RPBE": [0.7, 0.6, 0.6]}}}, "in_rev-vdW-DF2": {"apart": {"Sc(cyclo[CCHCHCHCH])Cp2*": "Sc to 4 Sc and 1 Si; C to 1 Sc (×6); H to 1 Sc (×2); C to 2 Sc", "ScCp2*": "Sc to 4 Sc and 1 Si; C to 1 Sc (×4); H to 1 Sc (×4)", "cyclo[CCHCHCHCH]*": "C to 2 Sc; C to 1 Sc (×4)"}, "along_the_path": {"before": {"eV_against_the_top_on_the_structures_mesh": -0.4, "parting_Sc1–C22_Å": 2.52, "bonded": "Sc to 3 Sc and 1 Si; C to 1 Sc (×10); H to 1 Sc; C to 2 Sc"}, "top": {"eV_against_the_top_on_the_structures_mesh": 0.0, "parting_Sc1–C22_Å": 4.01, "bonded": "Sc to 4 Sc and 1 Si; C to 1 Sc (×10); H to 1 Sc; C to 2 Sc"}, "after": {"eV_against_the_top_on_the_structures_mesh": 0.0, "parting_Sc1–C22_Å": 4.21, "bonded": "Sc to 4 Sc and 1 Si; C to 1 Sc (×10); H to 1 Sc; C to 2 Sc"}}, "at_the_top": {"bonds_to_the_slab_Å": {"Sc1–Si(s)": [2.6], "Sc1–Sc(s)": [3.31, 3.32, 3.38, 3.55], "C2–Sc(s)": [2.54], "C4–Sc(s)": [2.65], "C6–Sc(s)": [2.69], "C8–Sc(s)": [2.62], "C10–Sc(s)": [2.55], "C18–Sc(s)": [2.66], "H19–Sc(s)": [2.24], "C22–Sc(s)": [2.36, 2.42], "C23–Sc(s)": [2.44], "C25–Sc(s)": [2.53], "C27–Sc(s)": [2.58], "C29–Sc(s)": [2.52]}, "own_bonds_Å": {"C2–C4": 1.42, "C4–C6": 1.4, "Sc1–C8": 2.44, "C6–C8": 1.42, "Sc1–H9": 2.2, "Sc1–C10": 2.53, "C2–C10": 1.42, "C8–C10": 1.44, "Sc1–C12": 2.46, "Sc1–C14": 2.47, "C12–C14": 1.43, "Sc1–C16": 2.49, "C14–C16": 1.42, "Sc1–C18": 2.46, "C16–C18": 1.43, "Sc1–C20": 2.47, "C12–C20": 1.41, "C18–C20": 1.43, "C22–C23": 1.45, "C23–C25": 1.42, "C25–C27": 1.42, "C22–C29": 1.45, "C27–C29": 1.41}, "bader_charge_e": -1.54, "bader_charges_e": {"Sc1": 1.31, "C2": -0.14, "C4": -0.12, "C6": -0.1, "C8": -0.29, "C10": -0.26, "C12": -0.14, "C14": -0.15, "C16": -0.16, "C18": -0.29, "C20": -0.17, "C22": -0.55, "C23": -0.18, "C25": -0.18, "C27": -0.16, "C29": -0.17}, "work_function_eV": {"clean": 2.94, "with_it": 3.3}, "d_band_centre_of_the_bonded_atoms_when_clean_eV": 1.38, "moment_of_the_cell_μB": 1.01, "largest_move_of_a_slab_atom_Å": 0.48, "wavenumbers_cm-1": "22 40 58 66 78 106 106 121 133 142 151 166 205 214 218 220 263 277 288 298 337 565 577 593 594 597 623 634 655 729 741 743 746 768 772 807 809 816 817 821 823 824 833 836 846 872 937 958 992 1002 1009 1016 1028 1037 1044 1046 1061 1093 1099 1102 1126 1130 1220 1249 1268 1328 1328 1343 1349 1357 1385 1395 1400 1406 1416 1433 2873 2904 2998 3063 3096 3106 3112 3113 3117 3119 3129 3137 3140 3163", "structure_Å": "Sc1 0.00 0.00 2.19; C2 3.83 -0.21 2.71; H3 4.55 0.60 2.80; C4 4.15 -1.59 2.60; H5 5.16 -1.99 2.51; C6 2.96 -2.32 2.67; H7 2.86 -3.40 2.62; C8 1.88 -1.41 2.84; H9 0.89 -1.77 3.16; C10 2.43 -0.08 2.89; H11 1.94 0.86 3.17; C12 -0.65 1.20 4.23; H13 0.12 1.72 4.80; C14 -1.07 -0.15 4.41; H15 -0.67 -0.84 5.15; C16 -2.09 -0.43 3.47; H17 -2.63 -1.37 3.35; C18 -2.29 0.75 2.68; H19 -3.21 0.97 2.10; C20 -1.41 1.76 3.18; H21 -1.35 2.79 2.82; C22 1.80 3.58 2.02; C23 3.16 3.23 2.39; H24 3.58 2.24 2.28; C25 3.89 4.36 2.82; H26 4.93 4.38 3.14; C27 3.00 5.47 2.82; H28 3.23 6.49 3.12; C29 1.74 4.99 2.37; H30 0.85 5.61 2.28; Si(s) 0.16 -0.11 -0.41; Sc(s) -0.21 -2.81 0.03; Sc(s) 0.53 2.66 0.26; Sc(s) -2.50 0.39 0.06; Sc(s) 2.80 -0.79 0.47; Sc(s) 3.25 4.63 0.39"}}, "notes": ["Whatever has over nine atoms other than H is in a wider cell than the rest. Each energy is taken against its own cell's clean slab.", "The top's structure and vibrations were found without spin. Its single point has spin, which lowers it by 0.03 eV in rev-vdW-DF2."], "doubts": ["Some of these results are doubtful; see the notes after them."], "notes_on_the_results": {"doubts": ["Sc(cyclo[CCHCHCHCH])Cp2* has a ring that lies on the slab, and holds its Sc by only one carbon, so it's well on the way to splitting.", "On a rigid slab the saddle has no imaginary mode, so its lowest one is left out of the rates."]}, "run_times": ["a search for a fragment's poses with the learned potential PET-MAD (118 atoms): 1,859 s on 16 vCPUs (Intel Xeon).", "a search for a step's saddles with the learned potential PET-MAD (118 atoms): 3,459 s on 16 vCPUs (Intel Xeon).", "rev-vdW-DF2 search for a saddle and its ends in our DFT code, with the learned potential PET-MAD choosing the steps, 2 runs (118 atoms): 2,115 to 2,555 s each on 16 vCPUs (Intel Xeon).", "rev-vdW-DF2 relaxation of a slab in our DFT code (88 atoms): 95 s on 16 vCPUs (Intel Xeon).", "rev-vdW-DF2 single point on a slab in our DFT code, with a search for lower electronic states, 3 runs (88 to 118 atoms): 84 to 340 s each on 16 vCPUs (AMD EPYC, Intel Xeon).", "r²SCAN+rVV10 single point on a slab in our DFT code, with a search for lower electronic states, 2 runs (88 to 118 atoms): 126 to 378 s each on 16 vCPUs (AMD EPYC).", "optB88-vdW single point on a slab in our DFT code, with a search for lower electronic states, 2 runs (88 to 118 atoms): 48 to 282 s each on 16 vCPUs (Intel Xeon).", "RPBE single point on a slab in our DFT code, with a search for lower electronic states, 2 runs (88 to 118 atoms): 42 to 307 s each on 16 vCPUs (AMD EPYC, Intel Xeon).", "searches for saddles and their ends with a learned potential, and not DFT (118 atoms): 39 s on one shared H100.", "rev-vdW-DF2 force constants of an adsorbate by finite differences in our DFT code, 5 runs (118 atoms): 689 to 1,882 s each on 16 vCPUs (AMD EPYC, Intel Xeon)."]}